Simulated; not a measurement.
{"film": "amorphous Sc₂O₃", "guest": "Mo", "charge": "+4", "method": "Plane-wave PAW DFT in our DFT code, at Γ, in fixed periodic cells with one added atom of the guest. Many starts were proposed by a learned potential, and r²SCAN found every structure here, with a cutoff of 330 eV, coarse grids and a held total spin. Energies are single points at those structures, with a free spin and the program's search for lower electronic states, in r²SCAN, r²SCAN+rVV10 and PBEsol at 570 eV, and in HSE06 and DD-PBE0 at 510 eV. (The cutoffs are smooth, and the program's warnings quote their upper ends, 10% higher.) Another method may prefer another site, spin or path than r²SCAN's. DD-PBE0 is PBE0 with 1/ε∞ of exact exchange, here 0.23. A full shell with a wide gap was tested for a magnetic state only in r²SCAN. There is no spin–orbit coupling, and no thermal or zero-point term. A cell's highest filled and lowest empty Kohn–Sham levels are given where they lie at the guest, shifted for its images, which can put them outside the gap.", "cells": "The film is modelled by 6 periodic cells, with no surface, which were chosen from 11 for a low energy and a wide gap. First the learned potential PET-MAD-S 1.6 quenched them from the melt at a median rate of about 300 K/ps, with springs to keep hot anions from pairing. r²SCAN, in an earlier build of our DFT code, then aged each by keeping whichever of over 100 local disturbances lowered it, and r²SCAN+rVV10 relaxed it to zero stress. This record uses 2 of them.", "check_against_measurements": "This film and charge haven't been checked. In the method's main check, which it missed, singly charged ions' barriers in SiO₂ and As₂Se₃ were about a quarter too low. Six looser comparisons were from 56% too low to 31% too high, and four disputed or doubtful measurements were missed by factors of 2 to 9.", "known_errors": "Cells' barriers scatter by a median 21% of their mean. A missed chain leaves a barrier too high, and a missed site too low. Searched twice as hard from another seed, 11 barriers under 2.8 eV moved by a mean of 7% (37% at worst). Higher ones are usually too high: 11 moved by a mean of 12% (39% at worst), mostly downwards. The RPA, at r²SCAN's structures, differed from 113 full shells' barriers by a mean of 4%, and VASP's r²SCAN from 14 barriers by 1%. In cells four times as large, 9 barriers at charge +1 moved by a mean of 1.4%, and 3 other saddles weren't found again. Real films have rarer and deeper traps, and other defects, than a few small cells do.", "film_alone": {"atoms_in_a_cell": {"O": 63, "Sc": 42}, "density_g_per_cm3": 3.88, "r²SCAN_permittivity_at_Γ_as_a_median_of_three_cells": {"static": 20.17, "optical": 4.29}, "gap_at_Γ_eV": {"r²SCAN": 4.35, "r²SCAN+rVV10": 4.34, "PBEsol": 3.83, "HSE06": 5.58, "DD-PBE0": 6.14}}, "definitions": "A cell's barrier is the highest top on the lowest chain of hops found that takes the guest from its lowest site to a site at least 10 Å away, and counts from the lowest site. The search, in r²SCAN, pulled the guest from the low sites in many directions, ran elastic bands between some of them, converged the saddles that mattered, and relaxed to both sides of each. The other methods were run only at the first site and r²SCAN's one or two highest tops, so they can miss their own highest. It's that atom's own barrier, with no field and no other defect. The charge is the whole cell's, and the barrier has no correction for its images. The film's strain energy is that of its atoms as they stand, with the guest taken away, over the untouched film. Its lasting change compares the last site with the first, each emptied and relaxed. Two of the film's atoms count as bonded up to 0.33 Å over their covalent radii's sum, unless both are Si, Ge, B or P and they share two or more N, O or C neighbours. A bond is listed as broken or made only if their distance also changes by over 0.5 Å, and a metal's contacts with metals, Si or Ge aren't listed.", "this_charge's_mean_energy_over_the_stablest_at_mid-gap_eV": {"r²SCAN": 0.0, "HSE06": 0.0}, "methods_spread_percent_of_r²SCAN's": 11, "methods_agree_on_the_cells'_order": true, "rates": {"about": "log₁₀ of the rate a second of such a move, from each method's mean barrier, with an assumed prefactor of 10¹³ a second, no field, and the film and the charge unchanged. An error of 0.2 eV is 1.5 powers of ten at 400 °C.", "100 °C": {"r²SCAN": -62.4, "r²SCAN+rVV10": -62.8, "PBEsol": -54.4, "HSE06": -62.2, "DD-PBE0": -62.2, "r²SCAN's_slowest_and_fastest_cells": [-68.3, -56.3]}, "400 °C": {"r²SCAN": -28.8, "r²SCAN+rVV10": -29.0, "PBEsol": -24.4, "HSE06": -28.7, "DD-PBE0": -28.7, "r²SCAN's_slowest_and_fastest_cells": [-32.1, -25.4]}}, "run_times": ["further relaxations at one charge, in r²SCAN at the searches' cutoff, in our DFT code, 2 runs (106 atoms): 128 to 130 s each on one H100.", "a stretch of the search for hops, in r²SCAN at the searches' cutoff, in our DFT code, 6 runs (106 atoms): 683 to 2,634 s each on one H100.", "searches for saddles and their ends with a learned potential, and not DFT, 4 runs (106 atoms): 499 to 821 s each on one shared H100.", "saddles from proposed paths, in r²SCAN at the searches' cutoff, in our DFT code, 2 runs (106 atoms): 422 to 436 s each on one H100.", "bands that could complete a lower chain, in r²SCAN at the searches' cutoff, in our DFT code, 2 runs (106 atoms): 28 to 60 s each on one H100.", "single points in r²SCAN, with the search for lower states, in our DFT code, 8 runs (105 to 106 atoms): 143 to 663 s each on 8 vCPUs (AMD EPYC, AMD EPYC 9755).", "single points in r²SCAN, then r²SCAN+rVV10, then PBEsol, with the search for lower states, in our DFT code, 5 runs (106 atoms): 252 to 327 s each on 8 vCPUs (AMD EPYC 9755, Intel Xeon 6975P-C).", "single points in HSE06, then DD-PBE0, with the search for lower states, in our DFT code, 5 runs (106 atoms): 34 to 53 s each on one H100.", "relaxations of the film with the guest taken out, in r²SCAN at the searches' cutoff, in our DFT code, 2 runs (105 atoms): 481 to 633 s each on 4 vCPUs (AMD EPYC 9755)."]}